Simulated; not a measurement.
{"material": "amorphous Si₀.₈Zr₀.₂O₂ on Si", "family": "amorphous insulators on silicon, germanium and other cubic channels", "design": {"channel": "Si", "host": "Si", "guest": "Zr", "share": 0.2, "nitrogen": 0}, "what": "one periodic stack of amorphous Si₀.₈Zr₀.₂O₂ and Si(001), with two interfaces", "formula": "Zr8O96Si120", "method": "A stack is periodic, with two abrupt interfaces on Si(001), and has no native oxide, interlayer, hydrogen or fixed charge. The insulator has just enough extra anions to take the electrons of the faces' cut bonds. The insulator was melted and quenched between the faces by the learned potential PET-MAD, with every mass set to 25 u, under restraints that keep the channel whole, its back bonds free of anions, the anions apart and the film unpolarised. Then r²SCAN relaxed it for up to about eight steps at one k-point, with the channel's inner planes held, and lined up the two sides by the potentials at their atoms. The insulator's edges are medians over 6 cells of the glass alone, which PET-MAD quenched and r²SCAN relaxed. They are from PBE0 with 1/ε∞ of exact exchange, in one snapshot of PET-MAD's zero-point and 300 K vibrations. The channel's edges are HSE06's at r²SCAN's lattice, with the valence edge raised as spin–orbit coupling raises r²SCAN's. The code is our DFT code, but for the channel's lattice and spin–orbit shift and the glass's ε∞, which are VASP's.", "check_against_measurements": {"summary": "This method failed its check, against internal photoemission from one group on 12 channels and photoemission from seven groups on silicon. Between channels, a change in the insulator's conduction edge over the channel's valence edge was 0.68 eV off (root mean square), where 0.5 was allowed and predicting no change gives 0.70. A change of insulator was 0.69 eV off for electrons, against 0.64, and 0.87 for holes, against 0.92. Without silica, both were about twice as far off as predicting no change. Against internal photoemission, the conduction edges of insulators other than silica lay 0.5 eV too low on silicon, on average, and 0.5 eV too high on germanium. Barriers for holes were 0.7 eV too high on average, and Al₂O₃'s and HfO₂'s on silicon 0.9 to 2.3 eV too high. Nine of the alloy channels weren't compared, SiGe among them. The channel's gap, which the barrier for electrons subtracts, is unchecked, as are the density, the permittivity and the bonds.", "properties": {}}, "caveats": ["The potential feels no long-range field, and it sets where the ions near the interface end up, and so the interface's dipole. Melting eight pairs again in r²SCAN moved their mean barriers by up to 0.7 eV, and the standard errors leave that out.", "A stack has a gap if r²SCAN gives it over 0.3 eV at its one k-point. The others are averaged in, and the mean is unsound if they are the majority.", "By our own rule, a cell is partly crystallised if its cations' strongest Bragg peak is over half a perfect crystal's. Glassy ones have 0.15 to 0.4 of it, and some lie between.", "The hybrid's gaps of these glasses can miss those of real films by about 2 eV either way. Silica's is 9.9 eV against a measured 8.9 (Afanas'ev and Stesmans, 2000)."], "against_photoemission": "This very pair wasn't compared. In the check's SiO₂ on Si, the insulator's conduction edge over the channel's valence edge is 0.11 eV below the median of 3 series of measurements (whose values span 0.2 eV), and the barrier for holes is 1.13 eV above the median of 5 series of measurements (whose values span 0.5 eV). This design may miss by another amount.", "this_stack": {"electron_barrier_ev": 2.808, "hole_barrier_ev": 5.056, "r2scan_gap_at_one_k_point_ev": 1.301}, "mean_of_all_stacks": {"electron_barrier_ev": 2.382, "hole_barrier_ev": 5.482, "percent_with_a_gap": 80.0}, "partly_crystallised": false, "strongest_bragg_peak_of_the_cations": 0.362, "mean_atom_of_the_channel_faces": {"bonds_to_insulator_anions": 2.0, "bonds_to_insulator_cations": 0.0, "bonds_along_the_face": 0.0, "share_with_under_four_bonds": 0.0}, "largest_force_left_ev_angstrom": 0.045, "quench_ps": 13.8, "structure_from_learned_potential": {"lattice_angstrom": [[10.88, 0.0, 0.0], [0.0, 10.88, 0.0], [0.0, 0.0, 32.394]], "sites_fractional": [["Si", 0.0228, 0.0215, 0.4099], ["Si", 0.244, 0.205, 0.4203], ["Si", 0.0264, 0.5274, 0.4242], ["Si", 0.2238, 0.7459, 0.4096], ["Si", 0.5185, 0.0207, 0.4196], ["Si", 0.7117, 0.2415, 0.4222], ["Si", 0.5093, 0.536, 0.4244], ["Si", 0.7395, 0.7161, 0.4225], ["Si", 0.1339, 0.3709, 0.3856], ["Si", 0.3807, 0.1181, 0.3736], ["Si", 0.1204, 0.8808, 0.3677], ["Si", 0.379, 0.6349, 0.3771], ["Si", 0.6093, 0.3828, 0.3805], ["Si", 0.8698, 0.1415, 0.3801], ["Si", 0.6339, 0.8724, 0.3827], ["Si", 0.8752, 0.6127, 0.3786], ["Si", 0.0034, 0.2583, 0.3384], ["Si", 0.2547, 0.0014, 0.3317], ["Si", 0.9914, 0.7439, 0.3342], ["Si", 0.2524, 0.4977, 0.3385], ["Si", 0.4991, 0.254, 0.3352], ["Si", 0.7529, 0.0019, 0.3383], ["Si", 0.5065, 0.7571, 0.3365], ["Si", 0.7458, 0.4944, 0.3368], ["Si", 0.125, 0.125, 0.2939], ["Si", 0.375, 0.375, 0.2939], ["Si", 0.125, 0.625, 0.2939], ["Si", 0.375, 0.875, 0.2939], ["Si", 0.625, 0.125, 0.2939], ["Si", 0.875, 0.375, 0.2939], ["Si", 0.625, 0.625, 0.2939], ["Si", 0.875, 0.875, 0.2939], ["Si", 0.0, 0.0, 0.2519], ["Si", 0.25, 0.25, 0.2519], ["Si", 0.0, 0.5, 0.2519], ["Si", 0.25, 0.75, 0.2519], ["Si", 0.5, 0.0, 0.2519], ["Si", 0.75, 0.25, 0.2519], ["Si", 0.5, 0.5, 0.2519], ["Si", 0.75, 0.75, 0.2519], ["Si", 0.125, 0.375, 0.2099], ["Si", 0.375, 0.125, 0.2099], ["Si", 0.125, 0.875, 0.2099], ["Si", 0.375, 0.625, 0.2099], ["Si", 0.625, 0.375, 0.2099], ["Si", 0.875, 0.125, 0.2099], ["Si", 0.625, 0.875, 0.2099], ["Si", 0.875, 0.625, 0.2099], ["Si", 0.0, 0.25, 0.1679], ["Si", 0.25, 0.0, 0.1679], ["Si", 0.0, 0.75, 0.1679], ["Si", 0.25, 0.5, 0.1679], ["Si", 0.5, 0.25, 0.1679], ["Si", 0.75, 0.0, 0.1679], ["Si", 0.5, 0.75, 0.1679], ["Si", 0.75, 0.5, 0.1679], ["Si", 0.125, 0.125, 0.1259], ["Si", 0.375, 0.375, 0.1259], ["Si", 0.125, 0.625, 0.1259], ["Si", 0.375, 0.875, 0.1259], ["Si", 0.625, 0.125, 0.1259], ["Si", 0.875, 0.375, 0.1259], ["Si", 0.625, 0.625, 0.1259], ["Si", 0.875, 0.875, 0.1259], ["Si", 0.0005, 0.0008, 0.0832], ["Si", 0.2523, 0.2487, 0.0847], ["Si", 0.004, 0.4981, 0.0834], ["Si", 0.2507, 0.7484, 0.082], ["Si", 0.5021, 0.9979, 0.0828], ["Si", 0.755, 0.2467, 0.0831], ["Si", 0.4977, 0.5051, 0.084], ["Si", 0.7453, 0.7552, 0.0848], ["Si", 0.1349, 0.3749, 0.0414], ["Si", 0.3782, 0.1255, 0.0423], ["Si", 0.1243, 0.874, 0.0408], ["Si", 0.3789, 0.6299, 0.0378], ["Si", 0.6288, 0.3785, 0.0454], ["Si", 0.8825, 0.1277, 0.0385], ["Si", 0.6213, 0.8725, 0.0384], ["Si", 0.8793, 0.6343, 0.0464], ["Si", 0.0401, 0.2298, 0.9983], ["Si", 0.2369, 0.0159, 0.0011], ["Si", 0.976, 0.7696, 0.9996], ["Si", 0.2826, 0.4744, 0.999], ["Si", 0.489, 0.2733, 0.0041], ["Si", 0.773, 0.9764, 0.0006], ["Si", 0.5219, 0.7278, 0.9902], ["Si", 0.7344, 0.5301, 0.0086], ["O", 0.4005, 0.1213, 0.7485], ["O", 0.5825, 0.8962, 0.7731], ["O", 0.9637, 0.9309, 0.4437], ["Si", 0.2616, 0.1129, 0.8545], ["Si", 0.7305, 0.3365, 0.515], ["O", 0.6263, 0.622, 0.9939], ["O", 0.2453, 0.893, 0.7509], ["O", 0.2238, 0.6805, 0.6924], ["O", 0.5446, 0.322, 0.8447], ["O", 0.7193, 0.4788, 0.8324], ["O", 0.1325, 0.1044, 0.4313], ["Si", 0.3512, 0.5145, 0.5088], ["O", 0.8271, 0.7452, 0.4631], ["O", 0.4862, 0.2403, 0.6812], ["Zr", 0.6957, 0.6976, 0.6104], ["Si", 0.1013, 0.9508, 0.7364], ["Zr", 0.7731, 0.6483, 0.8304], ["O", 0.452, 0.0389, 0.5488], ["Zr", 0.3286, 0.0559, 0.5023], ["O", 0.5317, 0.9691, 0.6174], ["O", 0.4233, 0.9254, 0.8878], ["O", 0.2562, 0.6308, 0.5069], ["O", 0.0296, 0.3481, 0.655], ["O", 0.2025, 0.1613, 0.5307], ["Zr", 0.3952, 0.8381, 0.5839], ["O", 0.3911, 0.1717, 0.6118], ["Si", 0.9621, 0.6644, 0.5975], ["O", 0.9586, 0.2297, 0.8753], ["O", 0.6555, 0.4347, 0.9083], ["O", 0.8205, 0.451, 0.5253], ["Zr", 0.2816, 0.7014, 0.7513], ["O", 0.8627, 0.2402, 0.6064], ["O", 0.447, 0.9818, 0.461], ["O", 0.1787, 0.3215, 0.5899], ["Zr", 0.1072, 0.9527, 0.6327], ["Si", 0.9423, 0.2299, 0.6489], ["O", 0.6258, 0.1422, 0.8932], ["Si", 0.5306, 0.1789, 0.8575], ["O", 0.5625, 0.7696, 0.575], ["O", 0.2531, 0.7774, 0.9042], ["O", 0.2893, 0.0329, 0.8132], ["Si", 0.9656, 0.4798, 0.521], ["O", 0.8738, 0.873, 0.9862], ["O", 0.4563, 0.7024, 0.7361], ["Si", 0.7801, 0.5144, 0.9175], ["O", 0.3879, 0.1711, 0.8709], ["O", 0.9894, 0.5194, 0.473], ["Zr", 0.1453, 0.6367, 0.9184], ["O", 0.8575, 0.0505, 0.7367], ["O", 0.232, 0.5248, 0.955], ["O", 0.7311, 0.3176, 0.4652], ["O", 0.6256, 0.1762, 0.593], ["O", 0.7921, 0.9796, 0.8112], ["O", 0.6398, 0.8377, 0.8492], ["O", 0.5645, 0.2166, 0.9656], ["Si", 0.5382, 0.4545, 0.5732], ["O", 0.7758, 0.6457, 0.8946], ["O", 0.2778, 0.9441, 0.6189], ["O", 0.7985, 0.2404, 0.9379], ["Si", 0.8936, 0.9214, 0.5636], ["Si", 0.1747, 0.3032, 0.5408], ["O", 0.9017, 0.4403, 0.9012], ["Si", 0.7657, 0.1178, 0.7057], ["O", 0.441, 0.5385, 0.5475], ["Si", 0.6029, 0.9388, 0.6618], ["O", 0.0581, 0.7779, 0.499], ["O", 0.6418, 0.5342, 0.5952], ["O", 0.1613, 0.0898, 0.7411], ["Si", 0.2053, 0.6621, 0.6432], ["O", 0.2036, 0.0212, 0.8889], ["Si", 0.0678, 0.5426, 0.8175], ["O", 0.0404, 0.3529, 0.5265], ["O", 0.0245, 0.7077, 0.957], ["O", 0.7242, 0.0242, 0.6686], ["O", 0.6577, 0.676, 0.7837], ["O", 0.8628, 0.6079, 0.6275], ["O", 0.3856, 0.3701, 0.987], ["O", 0.6216, 0.1253, 0.4316], ["Si", 0.9031, 0.0334, 0.7836], ["O", 0.0684, 0.8991, 0.6926], ["O", 0.5687, 0.0789, 0.8225], ["O", 0.5152, 0.573, 0.8635], ["Si", 0.9191, 0.2999, 0.9168], ["Zr", 0.4899, 0.7555, 0.8766], ["Si", 0.2941, 0.9216, 0.9114], ["Si", 0.2864, 0.043, 0.7645], ["O", 0.279, 0.866, 0.5292], ["O", 0.7799, 0.2064, 0.5328], ["O", 0.8686, 0.921, 0.5151], ["O", 0.1191, 0.5662, 0.864], ["O", 0.4298, 0.5015, 0.4659], ["O", 0.5021, 0.9918, 0.694], ["O", 0.6434, 0.1561, 0.7314], ["Si", 0.1607, 0.3798, 0.6349], ["O", 0.1724, 0.5909, 0.7842], ["O", 0.2737, 0.3918, 0.5174], ["O", 0.7944, 0.013, 0.5835], ["O", 0.4205, 0.7484, 0.8105], ["O", 0.0311, 0.1125, 0.6467], ["O", 0.1698, 0.2199, 0.8403], ["Si", 0.4074, 0.2888, 0.6421], ["O", 0.0006, 0.5832, 0.5566], ["O", 0.0187, 0.2952, 0.9537], ["O", 0.3223, 0.7013, 0.6156], ["O", 0.1275, 0.6378, 0.423], ["Si", 0.7687, 0.1592, 0.5799], ["Si", 0.6443, 0.9527, 0.8151], ["Si", 0.932, 0.8383, 0.4801], ["O", 0.2544, 0.8158, 0.4534], ["O", 0.0811, 0.7362, 0.6212], ["Si", 0.2084, 0.7687, 0.4984], ["O", 0.9432, 0.6242, 0.8116], ["O", 0.5992, 0.3671, 0.5369], ["O", 0.1362, 0.119, 0.9868], ["Si", 0.675, 0.1593, 0.9389], ["O", 0.8074, 0.5011, 0.9664], ["O", 0.8651, 0.7794, 0.5804], ["Si", 0.6002, 0.4507, 0.8614], ["Si", 0.5064, 0.1295, 0.714], ["O", 0.961, 0.1598, 0.8006], ["O", 0.0304, 0.9503, 0.5767], ["O", 0.2784, 0.3338, 0.6613], ["Si", 0.0278, 0.2565, 0.8318], ["O", 0.297, 0.9521, 0.9604], ["O", 0.3262, 0.2012, 0.4618], ["O", 0.164, 0.526, 0.6315], ["O", 0.4984, 0.7445, 0.9413], ["O", 0.6383, 0.7967, 0.6593], ["Si", 0.5018, 0.0959, 0.5919], ["O", 0.0308, 0.3956, 0.814], ["O", 0.4679, 0.3901, 0.6119], ["Si", 0.5335, 0.752, 0.7762], ["O", 0.0107, 0.9291, 0.7757], ["O", 0.6271, 0.6239, 0.4376], ["O", 0.8401, 0.23, 0.6854], ["O", 0.7117, 0.0272, 0.958]]}, "structure_after_r2scan": {"lattice_angstrom": [[10.88, 0.0, 0.0], [0.0, 10.88, 0.0], [0.0, 0.0, 32.394]], "sites_fractional": [["Si", 0.0209, 0.0226, 0.411], ["Si", 0.2435, 0.2052, 0.42], ["Si", 0.0214, 0.5275, 0.4238], ["Si", 0.217, 0.7474, 0.4103], ["Si", 0.517, 0.0189, 0.4196], ["Si", 0.7065, 0.2403, 0.4224], ["Si", 0.5055, 0.5359, 0.4239], ["Si", 0.7346, 0.7142, 0.4205], ["Si", 0.1322, 0.3717, 0.3864], ["Si", 0.3793, 0.1171, 0.3738], ["Si", 0.1151, 0.8817, 0.3681], ["Si", 0.3744, 0.6369, 0.3778], ["Si", 0.606, 0.3819, 0.3806], ["Si", 0.8677, 0.1421, 0.3813], ["Si", 0.6317, 0.8725, 0.3824], ["Si", 0.8718, 0.611, 0.3778], ["Si", 0.0026, 0.257, 0.3386], ["Si", 0.2529, 0.9998, 0.332], ["Si", 0.9899, 0.7424, 0.334], ["Si", 0.2506, 0.498, 0.3386], ["Si", 0.4979, 0.2522, 0.335], ["Si", 0.7527, 0.0021, 0.3383], ["Si", 0.5048, 0.7561, 0.3365], ["Si", 0.7435, 0.4921, 0.3362], ["Si", 0.125, 0.125, 0.2939], ["Si", 0.375, 0.375, 0.2939], ["Si", 0.125, 0.625, 0.2939], ["Si", 0.375, 0.875, 0.2939], ["Si", 0.625, 0.125, 0.2939], ["Si", 0.875, 0.375, 0.2939], ["Si", 0.625, 0.625, 0.2939], ["Si", 0.875, 0.875, 0.2939], ["Si", 0.0, 0.0, 0.2519], ["Si", 0.25, 0.25, 0.2519], ["Si", 0.0, 0.5, 0.2519], ["Si", 0.25, 0.75, 0.2519], ["Si", 0.5, 0.0, 0.2519], ["Si", 0.75, 0.25, 0.2519], ["Si", 0.5, 0.5, 0.2519], ["Si", 0.75, 0.75, 0.2519], ["Si", 0.125, 0.375, 0.2099], ["Si", 0.375, 0.125, 0.2099], ["Si", 0.125, 0.875, 0.2099], ["Si", 0.375, 0.625, 0.2099], ["Si", 0.625, 0.375, 0.2099], ["Si", 0.875, 0.125, 0.2099], ["Si", 0.625, 0.875, 0.2099], ["Si", 0.875, 0.625, 0.2099], ["Si", 0.0, 0.25, 0.1679], ["Si", 0.25, 0.0, 0.1679], ["Si", 0.0, 0.75, 0.1679], ["Si", 0.25, 0.5, 0.1679], ["Si", 0.5, 0.25, 0.1679], ["Si", 0.75, 0.0, 0.1679], ["Si", 0.5, 0.75, 0.1679], ["Si", 0.75, 0.5, 0.1679], ["Si", 0.125, 0.125, 0.1259], ["Si", 0.375, 0.375, 0.1259], ["Si", 0.125, 0.625, 0.1259], ["Si", 0.375, 0.875, 0.1259], ["Si", 0.625, 0.125, 0.1259], ["Si", 0.875, 0.375, 0.1259], ["Si", 0.625, 0.625, 0.1259], ["Si", 0.875, 0.875, 0.1259], ["Si", 0.9996, 0.0004, 0.0836], ["Si", 0.2525, 0.2471, 0.0846], ["Si", 0.004, 0.4975, 0.0837], ["Si", 0.2507, 0.7478, 0.0824], ["Si", 0.502, 0.9969, 0.0829], ["Si", 0.7541, 0.2469, 0.0835], ["Si", 0.4978, 0.5047, 0.0843], ["Si", 0.7464, 0.7529, 0.0848], ["Si", 0.1314, 0.372, 0.0415], ["Si", 0.3771, 0.1224, 0.0419], ["Si", 0.1227, 0.8722, 0.0416], ["Si", 0.3758, 0.6265, 0.0382], ["Si", 0.6277, 0.3778, 0.0456], ["Si", 0.8787, 0.1252, 0.0388], ["Si", 0.6194, 0.8687, 0.039], ["Si", 0.8794, 0.6309, 0.0458], ["Si", 0.0364, 0.2252, 0.9995], ["Si", 0.2327, 0.0129, 0.0018], ["Si", 0.9755, 0.7691, 0.0002], ["Si", 0.2795, 0.4701, 0.9998], ["Si", 0.4869, 0.2725, 0.0053], ["Si", 0.7705, 0.9718, 0.0018], ["Si", 0.52, 0.7228, 0.9922], ["Si", 0.7336, 0.5272, 0.0082], ["O", 0.3865, 0.1114, 0.7489], ["O", 0.5615, 0.8847, 0.7749], ["O", 0.9674, 0.9383, 0.4478], ["Si", 0.2501, 0.0934, 0.8529], ["Si", 0.7189, 0.3322, 0.5156], ["O", 0.6273, 0.6194, 0.9923], ["O", 0.2297, 0.8813, 0.7499], ["O", 0.2076, 0.6741, 0.6917], ["O", 0.5315, 0.3104, 0.8473], ["O", 0.7038, 0.467, 0.8324], ["O", 0.1337, 0.1032, 0.4319], ["Si", 0.3424, 0.5091, 0.5073], ["O", 0.8239, 0.7459, 0.4603], ["O", 0.4654, 0.2345, 0.6816], ["Zr", 0.6812, 0.6879, 0.6117], ["Si", 0.0865, 0.9424, 0.7367], ["Zr", 0.7595, 0.6357, 0.8299], ["O", 0.433, 0.0297, 0.5487], ["Zr", 0.3164, 0.0468, 0.499], ["O", 0.5151, 0.9616, 0.6175], ["O", 0.4154, 0.9187, 0.8887], ["O", 0.247, 0.6246, 0.5051], ["O", 0.0105, 0.3451, 0.6506], ["O", 0.1925, 0.1552, 0.5289], ["Zr", 0.3822, 0.8297, 0.5834], ["O", 0.3706, 0.1592, 0.6131], ["Si", 0.9489, 0.6577, 0.5966], ["O", 0.962, 0.2166, 0.8768], ["O", 0.648, 0.4252, 0.909], ["O", 0.8104, 0.4448, 0.5268], ["Zr", 0.2674, 0.6888, 0.7511], ["O", 0.8394, 0.2251, 0.6087], ["O", 0.4448, 0.9768, 0.461], ["O", 0.1708, 0.3183, 0.5876], ["Zr", 0.093, 0.9472, 0.6326], ["Si", 0.9279, 0.2226, 0.649], ["O", 0.6075, 0.1279, 0.8956], ["Si", 0.5169, 0.1665, 0.859], ["O", 0.5516, 0.7621, 0.576], ["O", 0.2541, 0.7638, 0.9041], ["O", 0.2845, 0.0093, 0.813], ["Si", 0.9547, 0.4742, 0.52], ["O", 0.8736, 0.8719, 0.9865], ["O", 0.4413, 0.6926, 0.7357], ["Si", 0.7741, 0.5033, 0.9171], ["O", 0.3719, 0.1592, 0.8697], ["O", 0.9777, 0.5152, 0.4723], ["Zr", 0.1379, 0.627, 0.9185], ["O", 0.8346, 0.0371, 0.7376], ["O", 0.2258, 0.5192, 0.9556], ["O", 0.7229, 0.3161, 0.466], ["O", 0.6043, 0.1685, 0.5928], ["O", 0.7761, 0.9601, 0.8116], ["O", 0.621, 0.8245, 0.8505], ["O", 0.5632, 0.2151, 0.9671], ["Si", 0.5218, 0.4472, 0.5739], ["O", 0.7687, 0.6336, 0.8934], ["O", 0.263, 0.9327, 0.6189], ["O", 0.7919, 0.228, 0.9357], ["Si", 0.8746, 0.914, 0.5634], ["Si", 0.1651, 0.2975, 0.5383], ["O", 0.8931, 0.4271, 0.8998], ["Si", 0.7511, 0.1131, 0.7061], ["O", 0.4265, 0.5319, 0.5478], ["Si", 0.5898, 0.9347, 0.6613], ["O", 0.0476, 0.7726, 0.5003], ["O", 0.6214, 0.5251, 0.5988], ["O", 0.1483, 0.0798, 0.7431], ["Si", 0.1915, 0.6558, 0.6424], ["O", 0.1915, 0.0047, 0.8882], ["Si", 0.0549, 0.5287, 0.8174], ["O", 0.0295, 0.3468, 0.5253], ["O", 0.0258, 0.7085, 0.9572], ["O", 0.7089, 0.0241, 0.6678], ["O", 0.6405, 0.6648, 0.7842], ["O", 0.8501, 0.5994, 0.6265], ["O", 0.3847, 0.3688, 0.987], ["O", 0.6185, 0.1234, 0.4334], ["Si", 0.8837, 0.0205, 0.784], ["O", 0.0513, 0.8953, 0.6925], ["O", 0.5589, 0.0691, 0.8237], ["O", 0.502, 0.5614, 0.8655], ["Si", 0.9142, 0.2888, 0.9169], ["Zr", 0.4721, 0.7432, 0.8799], ["Si", 0.286, 0.9114, 0.912], ["Si", 0.2747, 0.0292, 0.7647], ["O", 0.2672, 0.8558, 0.5305], ["O", 0.7641, 0.2006, 0.5337], ["O", 0.8532, 0.9121, 0.515], ["O", 0.1069, 0.5573, 0.8637], ["O", 0.4271, 0.4992, 0.4658], ["O", 0.4898, 0.9858, 0.6942], ["O", 0.6279, 0.1548, 0.7307], ["Si", 0.1444, 0.3744, 0.6323], ["O", 0.1582, 0.5764, 0.7837], ["O", 0.2633, 0.3864, 0.5148], ["O", 0.7709, 0.0023, 0.5827], ["O", 0.4011, 0.7317, 0.8104], ["O", 0.0222, 0.1096, 0.6471], ["O", 0.1573, 0.1939, 0.8345], ["Si", 0.3867, 0.2795, 0.6419], ["O", 0.9897, 0.5777, 0.5559], ["O", 0.01, 0.2903, 0.9548], ["O", 0.3109, 0.6925, 0.6156], ["O", 0.121, 0.6402, 0.4254], ["Si", 0.7474, 0.1492, 0.58], ["Si", 0.6272, 0.9384, 0.8166], ["Si", 0.9254, 0.8369, 0.4799], ["O", 0.2439, 0.8194, 0.4546], ["O", 0.067, 0.7306, 0.6207], ["Si", 0.1972, 0.7626, 0.4984], ["O", 0.9291, 0.6073, 0.8108], ["O", 0.5878, 0.3635, 0.5378], ["O", 0.1337, 0.1165, 0.9867], ["Si", 0.6671, 0.1503, 0.9397], ["O", 0.8053, 0.494, 0.9658], ["O", 0.8504, 0.7719, 0.5804], ["Si", 0.5879, 0.4398, 0.8628], ["Si", 0.4911, 0.1239, 0.7139], ["O", 0.9361, 0.149, 0.8016], ["O", 0.0093, 0.9478, 0.578], ["O", 0.2574, 0.3259, 0.6607], ["Si", 0.0167, 0.2405, 0.831], ["O", 0.2865, 0.9435, 0.9607], ["O", 0.3252, 0.1972, 0.4621], ["O", 0.1493, 0.5205, 0.6302], ["O", 0.4905, 0.7396, 0.9432], ["O", 0.6286, 0.7935, 0.66], ["Si", 0.4812, 0.0872, 0.5916], ["O", 0.0224, 0.3806, 0.8142], ["O", 0.4473, 0.3781, 0.6109], ["Si", 0.5154, 0.7394, 0.777], ["O", 0.9951, 0.9206, 0.7758], ["O", 0.6228, 0.624, 0.4376], ["O", 0.8343, 0.2224, 0.6881], ["O", 0.7043, 0.0198, 0.9596]]}, "definitions": "The barrier for holes is the channel's valence edge less the insulator's, and that for electrons is the insulator's conduction edge less the channel's. By our own rule, the glass's valence edge passes over one filled level for every 20 anions, which in oxides usually puts it 0.2 to 0.7 eV under the highest, and with nitrogen can put it further. Its conduction edge passes over up to as many empty levels that are spread over fewer than ten atoms.", "run_times": ["r²SCAN and HSE06 on the channel's crystal in our DFT code (8 atoms): 26 s on 16 vCPUs (Intel Xeon).", "melt, quench and vibrations of the glass with PET-MAD, 6 runs (105 atoms): 2,096 to 2,919 s each on 4 vCPUs (AMD EPYC).", "r²SCAN relaxation of the glass in our DFT code, 6 runs (105 atoms): 147 to 298 s each on 16 vCPUs (AMD EPYC, Intel Xeon).", "levels of the glass in our DFT code, once with HSE06 and twice with dielectric-dependent PBE0, 6 runs (105 atoms): 172 to 448 s each on 16 vCPUs (AMD EPYC, Intel Xeon).", "melt and quench of the insulator on the channel with PET-MAD, 10 runs (224 atoms): 577 to 1,143 s each on 16 vCPUs (AMD EPYC, Intel Xeon).", "r²SCAN relaxation of the stack in our DFT code, 10 runs (224 atoms): 92 to 252 s each on 16 vCPUs (AMD EPYC, Intel Xeon)."]}